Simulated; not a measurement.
{"formula": "CsK2As", "space_group": "Fm-3m", "property": "Bader charges", "method": {"name": "r²SCAN+rVV10, with Bader's analysis of the density", "program": "our DFT code", "known_error": "In our tests on over 100 crystals, our DFT code's and VASP's mean charges of an element differed by 0.01 e in the median, and by about 0.3 e at most, in perchlorates, where our DFT code's match a calculation with all the electrons."}, "notes": ["A Bader charge is not an oxidation state: in a salt it's usually smaller, and in an alloy it also counts how the atoms share the space.", "Our own script averages the atoms' charges, and gives any maximum of the density on a bond between two like atoms of a non-metal or metalloid to those atoms.", "The remaining notes are on the crystal's structure and ground state.", "The gap in r²SCAN+rVV10 is typically 20 to 30% too narrow, by our tests."], "caution": "The crystal's structure or ground state is in some doubt; see the notes after the results.", "values": {"mean_charges_e": {"Cs": 0.61, "K": 0.71, "As": -2.03}, "mean_basin_volumes_Å3": {"Cs": 37.5, "K": 22.0, "As": 55.5}}, "structure": {"cell": {"a": 8.183}, "sites": [["Cs", "4a", 0, 0, 0], ["K", "8c", 0.25, 0.25, 0.25], ["As", "4b", 0.5, 0.5, 0.5]], "relaxed_in": "r²SCAN+rVV10", "starting_structure": "a calculated one from the Alexandria database"}, "ground_state": {"method": "r²SCAN+rVV10", "program": "our DFT code", "energy_above_hull_meV_per_atom": 0, "magnetic_order": "none"}, "notes_on_the_results": {"notes": ["The remaining notes are on the crystal's structure and ground state.", "Learned potentials relaxed some other structures of this formula and put them higher, and DFT didn't calculate them, so one may still be lower."]}, "run_times": {"this_property": ["Our DFT code, r²SCAN+rVV10 single point with Bader charges (4 atoms, 7×7×7 k-mesh): 12 s on 4 vCPUs (Intel Xeon)."]}}